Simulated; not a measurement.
{"material": "amorphous SiO₂/largely crystalline HfO₂ with an oxide layer of Tb", "family": "dipole layers between amorphous silica and largely crystalline hafnia", "design": {"dopant": "Tb", "codopant": null, "share": 50}, "added_cations_1e14_per_cm2": {"Tb": 7.26}, "method": "Learned potentials made this structure. NEP89 quenched the two films, and PET-MAD relaxed them, and then, with every mass set to 25 u, melted the middle of the stack at 5000 K, held it at 3200 K for 4.5 ps, cooled it to 1400 K in 9 ps and then to 100 K, and relaxed it. r²SCAN in our DFT code at 500 eV (PAW, Γ point, dipole correction) then relaxed it for up to 12 steps, towards 0.12 eV/Å. Atoms tagged 0 stayed where the potentials put them, and those tagged 2 moved as one body. The undoped stacks' and crystalline oxides' values were calculated beforehand in our DFT code, with the same PAW files. A threshold shift is the vacuum step of a blank, which is the same stack with a layer of HfO₂, less this stack's. The learned potential is poor for open 4f shells, so it melted Y in place of Tb, and only the DFT relaxation tells the two apart. There Tb is trivalent, with its 4f electrons held in the core, so their levels are left out of the gap.", "check_against_measurements": "This method missed its check: for six elements, differences between mean shifts were 0.32 V off, where 0.25 was allowed and predicting no change gives 0.44. That supports a large change's direction, and not its size. The other quantities are unchecked. No measured shift was compared for Tb.", "limits": "There is no silicon channel, gate metal or fixed charge, and the layer was put at the interface by hand. The potentials have no explicit long-range electrostatics. PET-MAD's energies favour large dipoles more than r²SCAN's do, so it probably exaggerates differences between layers. The slab's free faces can set its gap. The melt's height is fixed by an assumed volume for each oxide, which the added thickness mostly repeats.", "note": "This is one small glass. Its step scatters from glass to glass by 0.6 to 1.2 V, depending on the layer, so only the mean of many is a prediction. A state's shares are as our DFT code divides it among the atoms, and another division would give other shares.", "caution": "Some of these results are doubtful; see the notes after them.", "zero_of_the_shifts": "The blank only adds HfO₂ to HfO₂, which should shift nothing, yet its vacuum step lies 0.26 ± 0.05 V from that of the stack with no layer, for an unknown cause. So the zero of these shifts is unsure by about that much, and those from the blank were mostly more negative than the measured ones.", "threshold_shift_of_all_cells_V": {"mean": -0.387, "standard_error": 0.08, "cells": 128, "mean_from_the_stack_with_no_layer": -0.123}, "r2SCAN": {"vacuum_step_hafnia_less_silica_eV": -0.963, "slab_gap_eV": 4.023, "highest_filled_state_shares": {"O": 0.95, "Si": 0.0, "Hf": 0.05, "Tb": 0.0}, "lowest_empty_state_shares": {"O": 0.59, "Si": 0.34, "Hf": 0.02, "Tb": 0.06}, "threshold_shift_V": -0.313, "largest_force_left_eV_per_angstrom": 0.083, "dopants": {"Tb": {"effective_coordination_number": 5.37, "oxygen_bond_angstrom": 2.287, "share_of_its_oxygens_on_Si": 0.47, "share_of_its_oxygens_on_Hf": 0.67}}, "Si_O_Si_bridges": 41, "oxygens_on_one_Si": 14, "O_O_bonds": 0}, "structure_from_the_learned_potentials": {"cell_angstrom": [10.5, 10.5, 29.0], "elements": "O O O O O O Si O Si Si Si O O O O O Si Si Si O O O O O O Si Si Si O O O Si O O O O Si O O O O Si O O O O Si Si O O Si Si O O Si O O O O O Si Si Si Si O O O Si O O O Si O O Hf O O Hf Hf Hf O O O Hf O O O O Hf O O O Hf O O Hf O O O O Hf O Hf O O Hf O O O O O O Hf Hf Hf O Hf Hf O O O Hf Hf O Hf O O O Hf O Hf O O O O O O O O Hf Hf O O Hf O Tb O O Tb O O O Tb O O Tb O Tb Tb Tb O O O Tb", "tags": "01000110010010111010110110011101111010000110111101110000110000011010101022221112112112212212212122211122122221112211111112221112121121212122221111111111111111111111", "positions_angstrom": [[2.609, 7.785, 8.184], [4.096, 6.001, 16.035], [5.663, 5.964, 8.401], [4.306, 8.141, 6.236], [8.296, 1.01, 6.072], [10.338, 8.11, 10.351], [0.829, 0.666, 14.697], [8.242, 5.737, 7.396], [5.286, 4.387, 8.335], [8.988, 4.678, 10.995], [10.488, 8.053, 6.35], [6.395, 3.799, 7.325], [3.151, 2.839, 11.423], [2.153, 3.563, 5.616], [4.885, 4.059, 9.908], [10.086, 0.394, 10.799], [3.402, 4.215, 10.642], [8.825, 5.439, 5.909], [1.275, 8.168, 9.137], [3.838, 4.085, 7.673], [4.549, 1.069, 10.089], [3.283, 5.444, 11.677], [0.274, 1.742, 5.906], [10.261, 0.343, 13.52], [5.737, 6.774, 14.003], [6.728, 1.001, 6.402], [0.624, 3.317, 6.15], [5.07, 8.131, 13.394], [7.854, 6.962, 9.644], [1.195, 1.941, 9.468], [6.477, 1.127, 8.03], [5.665, 0.27, 9.205], [9.223, 6.125, 11.584], [6.709, 10.22, 10.334], [2.371, 7.346, 17.766], [6.797, 8.0, 7.42], [0.914, 3.492, 9.238], [1.538, 8.068, 5.832], [9.853, 0.628, 8.1], [2.889, 5.972, 6.16], [6.051, 10.086, 5.979], [2.802, 7.005, 11.837], [1.401, 9.826, 9.318], [4.785, 4.361, 5.256], [2.761, 0.264, 12.091], [2.127, 4.437, 9.67], [3.803, 1.354, 11.52], [0.311, 0.555, 9.405], [9.567, 6.902, 5.612], [7.87, 2.618, 14.553], [7.193, 9.899, 11.871], [8.907, 7.55, 10.746], [9.976, 4.324, 5.58], [4.895, 9.647, 8.3], [7.15, 6.618, 8.213], [6.222, 2.207, 5.419], [1.831, 7.374, 13.085], [2.113, 7.645, 10.531], [7.487, 4.775, 5.146], [0.604, 3.731, 7.704], [3.409, 4.463, 6.139], [5.507, 8.925, 6.982], [6.265, 3.812, 5.705], [5.533, 5.737, 15.266], [4.207, 7.756, 12.088], [0.049, 7.833, 8.001], [7.712, 3.9, 11.367], [2.859, 7.511, 6.6], [10.091, 4.023, 10.097], [9.984, 9.557, 6.001], [10.274, 0.871, 15.92], [9.77, 0.587, 6.493], [9.013, 3.509, 21.839], [2.02, 8.76, 21.846], [7.263, 10.173, 22.325], [3.763, 1.114, 23.854], [8.718, 9.565, 18.129], [4.0, 0.704, 18.239], [2.081, 3.494, 19.65], [5.515, 2.261, 23.427], [8.84, 6.926, 17.912], [7.177, 2.188, 20.128], [3.768, 8.805, 23.805], [9.116, 8.384, 19.736], [0.319, 8.039, 16.311], [2.016, 6.038, 22.037], [7.266, 6.364, 23.849], [7.336, 7.372, 19.944], [7.264, 4.923, 22.323], [2.015, 3.51, 21.842], [0.214, 4.279, 20.088], [5.518, 3.507, 21.84], [3.764, 10.173, 22.328], [4.862, 1.541, 12.776], [9.014, 8.758, 21.843], [8.492, 0.662, 14.728], [0.266, 6.364, 23.851], [5.513, 0.786, 22.039], [7.265, 1.115, 23.849], [5.492, 4.602, 18.144], [0.389, 6.548, 17.47], [2.302, 10.019, 18.143], [9.014, 2.261, 23.424], [3.766, 3.556, 23.799], [5.664, 7.273, 18.096], [2.017, 7.509, 23.429], [2.015, 0.788, 22.038], [0.264, 1.116, 23.852], [3.767, 6.362, 23.85], [0.287, 9.839, 20.117], [5.633, 4.18, 14.728], [3.812, 4.705, 20.179], [0.265, 10.174, 22.327], [3.765, 4.923, 22.323], [7.183, 5.857, 18.478], [5.671, 9.905, 18.123], [5.466, 3.289, 19.743], [3.902, 6.071, 18.311], [6.856, 5.99, 16.225], [5.764, 2.0, 18.133], [7.223, 4.719, 20.202], [5.516, 7.51, 23.425], [2.015, 2.26, 23.427], [0.264, 8.806, 23.802], [5.565, 8.582, 19.748], [1.818, 9.879, 14.759], [1.804, 1.954, 14.586], [9.015, 0.785, 22.037], [2.133, 8.61, 19.615], [5.513, 8.758, 21.84], [7.38, 0.732, 18.648], [7.241, 9.91, 20.238], [5.516, 6.035, 22.034], [2.397, 4.706, 18.106], [7.262, 8.806, 23.799], [3.812, 7.398, 19.876], [7.265, 3.557, 23.801], [3.882, 9.928, 20.155], [0.262, 3.557, 23.798], [0.265, 4.925, 22.324], [9.016, 7.51, 23.428], [9.016, 6.037, 22.037], [9.26, 1.635, 18.901], [8.87, 3.367, 19.73], [7.84, 9.348, 14.926], [6.596, 2.874, 12.94], [4.216, 8.805, 14.605], [6.026, 9.266, 12.789], [2.226, 7.643, 15.273], [1.052, 5.364, 15.98], [1.45, 2.309, 18.104], [7.612, 1.073, 16.597], [0.852, 9.601, 11.936], [0.397, 7.377, 19.474], [8.283, 8.665, 11.73], [3.704, 0.494, 14.444], [8.279, 4.133, 17.928], [7.446, 8.353, 16.641], [6.866, 3.186, 16.458], [0.261, 0.382, 18.023], [3.711, 2.16, 19.65], [7.624, 0.733, 12.698], [3.775, 1.472, 16.396], [2.094, 3.446, 16.288]]}, "structure_after_r2SCAN": {"cell_angstrom": [10.5, 10.5, 29.0], "elements": "O O O O O O Si O Si Si Si O O O O O Si Si Si O O O O O O Si Si Si O O O Si O O O O Si O O O O Si O O O O Si Si O O Si Si O O Si O O O O O Si Si Si Si O O O Si O O O Si O O Hf O O Hf Hf Hf O O O Hf O O O O Hf O O O Hf O O Hf O O O O Hf O Hf O O Hf O O O O O O Hf Hf Hf O Hf Hf O O O Hf Hf O Hf O O O Hf O Hf O O O O O O O O Hf Hf O O Hf O Tb O O Tb O O O Tb O O Tb O Tb Tb Tb O O O Tb", "tags": "01000110010010111010110110011101111010000110111101110000110000011010101022221112112112212212212122211122122221112211111112221112121121212122221111111111111111111111", "positions_angstrom": [[2.609, 7.785, 8.184], [4.488, 5.846, 15.92], [5.663, 5.964, 8.401], [4.306, 8.141, 6.236], [8.296, 1.01, 6.072], [10.421, 7.945, 10.34], [1.146, 0.519, 14.554], [8.242, 5.737, 7.396], [5.286, 4.387, 8.335], [9.038, 4.605, 10.962], [10.488, 8.053, 6.35], [6.395, 3.799, 7.325], [3.19, 2.76, 11.435], [2.153, 3.563, 5.616], [4.926, 4.008, 9.895], [10.099, 0.275, 10.789], [3.45, 4.124, 10.639], [8.825, 5.439, 5.909], [1.288, 8.121, 9.137], [3.838, 4.085, 7.673], [4.598, 1.09, 10.027], [3.311, 5.354, 11.661], [0.274, 1.742, 5.906], [10.546, 0.221, 13.404], [6.075, 6.616, 13.853], [6.728, 1.001, 6.402], [0.624, 3.317, 6.15], [5.288, 7.938, 13.317], [7.88, 6.939, 9.625], [1.212, 1.879, 9.446], [6.477, 1.127, 8.03], [5.696, 0.252, 9.19], [9.214, 6.048, 11.573], [6.736, 10.166, 10.305], [2.731, 7.001, 17.698], [6.797, 8.0, 7.42], [0.963, 3.436, 9.221], [1.538, 8.068, 5.832], [9.853, 0.628, 8.1], [2.889, 5.972, 6.16], [6.051, 10.086, 5.979], [2.925, 6.931, 11.79], [1.399, 9.776, 9.32], [4.785, 4.361, 5.256], [2.928, 0.128, 12.006], [2.2, 4.346, 9.643], [3.896, 1.3, 11.483], [0.306, 0.51, 9.405], [9.567, 6.902, 5.612], [8.194, 2.479, 14.414], [7.273, 9.827, 11.818], [8.954, 7.465, 10.726], [9.976, 4.324, 5.58], [4.895, 9.647, 8.3], [7.15, 6.618, 8.213], [6.222, 2.207, 5.419], [1.98, 7.305, 13.044], [2.226, 7.641, 10.522], [7.487, 4.775, 5.146], [0.604, 3.731, 7.704], [3.409, 4.463, 6.139], [5.507, 8.925, 6.982], [6.265, 3.812, 5.705], [5.896, 5.566, 15.126], [4.391, 7.578, 12.032], [0.049, 7.833, 8.001], [7.751, 3.809, 11.227], [2.859, 7.511, 6.6], [10.186, 3.988, 10.11], [9.984, 9.557, 6.001], [10.612, 0.836, 15.77], [9.77, 0.587, 6.493], [9.458, 3.175, 21.667], [2.465, 8.426, 21.674], [7.708, 9.84, 22.153], [4.208, 0.78, 23.681], [9.107, 9.286, 17.939], [4.421, 0.399, 18.09], [2.518, 3.168, 19.476], [5.96, 1.927, 23.255], [9.22, 6.675, 17.773], [7.617, 1.894, 19.952], [4.213, 8.471, 23.632], [9.504, 8.109, 19.577], [0.688, 7.905, 16.375], [2.461, 5.704, 21.865], [7.711, 6.031, 23.677], [7.748, 7.067, 19.821], [7.71, 4.59, 22.151], [2.46, 3.176, 21.67], [0.655, 3.976, 19.906], [5.963, 3.173, 21.668], [4.209, 9.839, 22.156], [5.013, 1.461, 12.674], [9.46, 8.424, 21.671], [8.799, 0.521, 14.588], [0.711, 6.03, 23.679], [5.958, 0.453, 21.867], [7.71, 0.781, 23.677], [5.932, 4.312, 17.976], [0.734, 6.299, 17.397], [2.751, 9.682, 17.975], [9.459, 1.928, 23.252], [4.211, 3.222, 23.626], [6.076, 6.973, 17.971], [2.462, 7.175, 23.257], [2.46, 0.454, 21.866], [0.709, 0.782, 23.679], [4.212, 6.029, 23.677], [0.715, 9.528, 19.928], [5.94, 4.011, 14.603], [4.253, 4.393, 20.011], [0.71, 9.841, 22.155], [4.21, 4.59, 22.151], [7.603, 5.585, 18.346], [6.107, 9.596, 17.93], [5.888, 2.989, 19.582], [4.318, 5.775, 18.159], [7.248, 5.783, 16.044], [6.157, 1.698, 17.995], [7.664, 4.409, 20.032], [5.961, 7.176, 23.253], [2.46, 1.927, 23.255], [0.709, 8.472, 23.63], [5.982, 8.284, 19.587], [2.07, 9.698, 14.703], [2.182, 1.743, 14.371], [9.46, 0.451, 21.864], [2.543, 8.289, 19.463], [5.958, 8.424, 21.668], [7.811, 0.458, 18.483], [7.686, 9.602, 20.059], [5.961, 5.702, 21.862], [2.895, 4.336, 17.916], [7.708, 8.473, 23.627], [4.235, 7.096, 19.732], [7.71, 3.224, 23.629], [4.328, 9.624, 19.982], [0.707, 3.223, 23.626], [0.71, 4.591, 22.152], [9.461, 7.176, 23.256], [9.461, 5.703, 21.865], [9.699, 1.322, 18.716], [9.317, 3.055, 19.547], [8.195, 9.175, 14.747], [6.791, 2.746, 12.865], [4.453, 8.525, 14.578], [6.098, 9.224, 12.769], [2.516, 7.421, 15.223], [1.406, 5.181, 15.882], [1.835, 1.981, 17.968], [7.975, 0.862, 16.439], [1.03, 9.462, 11.841], [0.776, 7.06, 19.387], [8.338, 8.59, 11.682], [4.022, 0.23, 14.314], [8.727, 3.873, 17.76], [7.795, 8.13, 16.472], [7.217, 2.99, 16.338], [0.671, 0.0, 17.778], [4.132, 1.842, 19.504], [7.771, 0.624, 12.64], [4.142, 1.2, 16.261], [2.351, 3.149, 16.14]]}, "notes_on_the_results": {"known_limit": "Where our DFT code holds a lanthanide's 4f shell in the core, it uses pslibrary's PAW files with an added f projector. That projector was set by agreement with VASP, so a repeat in VASP isn't wholly independent. "}, "run_times": ["melt and quench of 2 cells with the learned potential PET-MAD, 64 runs (164 atoms): 2,140 to 5,360 s each on 4 vCPUs (AMD EPYC, Intel Xeon).", "r²SCAN relaxation in our DFT code, 128 runs (164 atoms): 125 to 1,209 s each on 16 vCPUs (AMD EPYC, Intel Xeon).", "HSE06 single point in our DFT code, 4 runs (164 atoms): 485 to 1,834 s each on 16 vCPUs (AMD EPYC, Intel Xeon)."]}